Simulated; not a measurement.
{"formula": "Ba2CuMoO6", "space_group": "C2/m", "property": "band gap", "method": {"name": "HSE06, without phonons or spin–orbit coupling", "program": "dft", "known_error": "In our tests on nine magnetic oxides of copper, HSE06's gap was always wider than the measured one, by 1.4 eV on average."}, "notes": ["HSE06's band edges were sought on its k-mesh, at points where the ground state's bands lie at or near their edges, and where its own levels pointed to a narrower gap. So a place that symmetry doesn't fix is usually taken from those bands, and is only rough.", "Excitations within a partly filled d shell can absorb light far below this gap.", "Coordinates of k are in the reciprocal axes of the conventional cell.", "The remaining notes are on the crystal's structure and ground state.", "r²SCAN can choose the wrong magnetic order, or give one to a crystal that really has none."], "caution": "The crystal's structure or ground state is in some doubt; see the notes after the results.", "values": {"band_gap_eV": 3.27, "gap_type": "indirect", "valence_top_at": "near k = (0, 0.19, 0)", "conduction_bottom_at": "zone-boundary point k = (0.5, 0.5, −0.5)", "least_direct_gap_eV": 3.34, "least_direct_gap_at": "near k = (0, 0.2, 0)", "sizes_of_the_largest_moments_within_atomic_spheres_μB": {"Cu": 0.73}}, "structure": {"cell": {"a": 10.196, "b": 5.686, "c": 9.997, "beta": 107.96}, "sites": [["Ba", "4i", 0.1293, 0, 0.3786], ["Ba", "4i", 0.2837, 0, 0.8526], ["Cu", "4i", 0.4051, 0, 0.217], ["Mo", "2a", 0, 0, 0], ["Mo", "2d", 0, 0.5, 0.5], ["O", "4i", 0.1844, 0, 0.1238], ["O", "4i", 0.365, 0, 0.5968], ["O", "8j", 0.0485, 0.2423, 0.8887], ["O", "8j", 0.105, 0.2679, 0.631]], "relaxed_in": "r²SCAN", "starting_structure": "a calculated one from the Alexandria database"}, "ground_state": {"method": "r²SCAN", "program": "dft", "energy_above_hull_meV_per_atom": 44, "band_gap_eV": 1.1, "magnetic_order": "antiferromagnetic"}, "notes_on_the_results": {"notes": ["The remaining notes are on the crystal's structure and ground state.", "The crystal's relaxation began in space group R-3m with 20 atoms in the primitive cell, and didn't keep that symmetry.", "Against the structure on which the magnetic orders were first compared, the lowest one's relaxation strains the crystal by up to 3.0% and shifts atoms by up to 0.26 Å."]}, "run_times": {"this_property": ["HSE06 single point with band energies (20 atoms, 30 k-points, bands at 7 k-points, spin-polarised): 2.6 min on 16 vCPUs (AMD EPYC)."]}}